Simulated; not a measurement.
{"formula": "Ba3Sr3Ca2", "space_group": "Pmmm", "property": "relaxed structure and formation energy", "method": {"name": "r²SCAN", "program": "dft", "known_error": "On alloys and other crystals with few anions or none in our tests, it missed measured formation enthalpies by 0.05 eV per atom and volumes by 1.5% on average. Its competing phases and elements may have used any of our builds. Put on one zero, their energies agreed within 0.13 meV per atom in nine of ten, but about one magnetic run in fifty ended in another state."}, "notes": ["A learned potential took the relaxation's first steps, and DFT finished it. No distortion of lower symmetry was looked for, except any that an order of spins or orbitals brings, so the crystal may be unstable against one.", "The hull is built from a list of measured and predicted phases of these elements, in the same method. Most of those were relaxed by a learned potential and then loosely by DFT, which in a few left the potential's cell as it was.", "The states at the Fermi level are averaged over about 0.1 eV.", "A label such as Ba1 counts that element's sites, in the structure's order.", "The formation energy is relative to bcc Ba, fcc Sr (ferromagnetic in r²SCAN, unlike the real metal; the moments lower that metal by about 8 meV per Sr atom) and fcc Ca."], "caution": "Some of these results are doubtful; see the notes after them.", "values": {"formation_energy_eV_per_atom": 0.02, "energy_above_hull_meV_per_atom": 35, "cohesive_energy_eV_per_atom": 1.94, "band_gap_eV": 0.0, "states_at_fermi_level_per_eV_per_atom": 0.84, "unenhanced_sommerfeld_coefficient_mJ_per_K2_per_mol_of_atoms": 1.98, "density_g_per_cm3": 2.81, "volume_Å3_per_atom": 55.73, "magnetic_order": "antiferromagnetic", "kind_of_order_is_decided_in_this_method": true, "net_moment_μB_per_formula_unit": 0.0, "dimensions_of_bonding": 3, "is_polar": false, "nearest_neighbours_Å": {"Sr–Ca": 4.12, "Ba–Sr": 4.15, "Ba–Ba": 4.2}, "neighbours": {"Ba1": "4 Sr at 4.20 Å, 4 Ba at 4.20 Å and 4 Ca at 4.64 Å", "Ba2": "8 Sr (4 at 4.15 and 4 at 4.20 Å) and 4 Ca at 4.56 Å [cuboctahedron]", "Ba3": "4 Ba at 4.20 Å, 4 Ca at 4.22 Å and 4 Sr at 4.62 Å", "Sr1": "4 Ca at 4.12 Å, 4 Ba at 4.20 Å and 4 Sr at 4.58 Å [cuboctahedron]", "Sr2": "6 Ba (2 at 4.15, 2 at 4.20 and 2 at 4.62 Å), 4 Ca at 4.20 Å and 2 Sr at 4.58 Å", "Ca": "6 Sr (2 at 4.12 and 4 at 4.20 Å) and 6 Ba (2 at 4.22, 2 at 4.56 and 2 at 4.64 Å)"}, "lowest_mixture_of_other_formulas": [{"formula": "Sr2Ca", "space_group": "P-3m1", "share_of_atoms": 0.476, "formation_energy_eV_per_atom": -0.01, "structure_is_from": "our own calculations"}, {"formula": "Ba13Sr2", "space_group": "P-1", "share_of_atoms": 0.433, "formation_energy_eV_per_atom": -0.022, "structure_is_from": "Alexandria"}, {"formula": "Ca", "share_of_atoms": 0.091}], "energy_above_that_mixture_meV_per_atom": 35}, "structure": {"cell": {"a": 6.54, "b": 5.268, "c": 12.941}, "sites": [["Ba", "1a", 0, 0, 0], ["Ba", "1c", 0, 0, 0.5], ["Ba", "1f", 0.5, 0.5, 0], ["Sr", "1h", 0.5, 0.5, 0.5], ["Sr", "2r", 0, 0.5, 0.2525], ["Ca", "2s", 0.5, 0, 0.2549]], "relaxed_in": "r²SCAN", "before_relaxation": {"source": "a calculated one from the Alexandria database", "space_group": "Pmmm", "cell": {"a": 6.058, "b": 6.083, "c": 11.962}, "sites": [["Ba", "1a", 0, 0, 0], ["Ba", "1c", 0, 0, 0.5], ["Ba", "1f", 0.5, 0.5, 0], ["Sr", "1h", 0.5, 0.5, 0.5], ["Sr", "2r", 0, 0.5, 0.2535], ["Ca", "2s", 0.5, 0, 0.254]]}}, "notes_on_the_results": {"notes": ["The crystal's relaxation moved far from the starting structure.", "Another structure of this formula, one from Alexandria in space group Immm, lies 10 meV per atom above the crystal.", "Only some starts reach its moments, and DFT often gives such a metal moments that the real one lacks, so this one's may not be real."]}, "run_times": {"relaxation_and_ground_state": ["The learned potential PET-MAD, first guess at the structure, which DFT may not use (8 atoms): 9 s on 4 vCPUs (Intel Xeon).", "r²SCAN single point, 19 runs (8 atoms): from 16 s (108 k-points, light settings) to 99 s (108 k-points, spin-polarised, light settings) on 4 vCPUs, summing to 20 min.", "r²SCAN single point, 7 runs (16 atoms, spin-polarised, light settings): from 31 s (40 k-points) to 2.6 min (54 k-points) on 16 vCPUs, summing to 8.2 min.", "r²SCAN relaxation, 6 runs: from 9 s (8 atoms, 210 k-points, 3 steps) to 82 s (16 atoms, 48 k-points, spin-polarised, 7 steps) on 16 vCPUs, summing to 3.5 min.", "r²SCAN single point with band energies (16 atoms, 108 k-points, bands at 84 k-points, spin-polarised): 2.8 min on 16 vCPUs (Intel Xeon).", "Together these used 5.2 vCPU-hours."]}}